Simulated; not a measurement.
{"property": "adsorption energy", "adsorbate": "SiMe2(NMe2)2", "adsorbate_name": "bis(dimethylamino)dimethylsilane", "adsorbate_formula": "C6H18N2Si", "surface": "bare α-Al₂O₃(0001)", "series": ["Adsorption of SiMe2(NMe2)2 on bare oxides, changing the oxide", "Adsorption of SiMe2(NMe2)2 on α-Al₂O₃(0001), changing how the surface is ended"], "definition": "The energy of the slab with one adsorbate, less those of the relaxed clean slab and the free adsorbate, so that a negative one means binding. It has no zero-point, thermal or spin–orbit term.", "method": "Plane-wave PAW DFT, with a dipole correction and Gaussian smearing of 0.01 eV, extrapolated to none. r²SCAN+rVV10 relaxed the slabs at a cutoff of 570 eV with the Γ point. rev-vdW-DF2, RPBE-D3, HSE06-D3 and ωB97M-V are self-consistent single points on those structures, at 510 eV (570 for ωB97M-V). D3 is the dftd3 library's, with zero damping for RPBE and Becke–Johnson damping for HSE06. The free adsorbate is in a box, at Γ, relaxed from a conformer that the learned potential OrbMol chose. The DFT code's cutoffs are the middle of a smooth edge, and its single points have its search for lower electronic states. The slab's runs have no spin, and that with the adsorbate was tested for a magnetic state.", "slab": "The slab was cut from the bulk crystal, with 4 Al–O₃–Al layers, of which the lowest is held. Its back is bare and relaxed. Its cell has 56 Al and 84 O, and one adsorbate on one side, which is 0.73 per nm².", "search": "The learned potential PET-MAD with D3 and another learned potential proposed poses from 240 starts and 48 further moves. DFT took a few steps in 12 trials, and went on to relax 3. The search was for the whole molecule, and didn't look for its reactions, whose products may lie much lower. Starts were put in contact, so a barrier may lie between the gas and a structure here.", "known_errors": "Against 25 measured energies of small molecules on bare MgO, TiO₂ and ZnO, r²SCAN+rVV10 passed our check. It missed them by 0.12 eV on average (20% of their mean), always binding too strongly, and changes between like cases by 0.08 eV (23%). The other methods' errors in the energies were 9% in rev-vdW-DF2, 17% in RPBE-D3, 24% in HSE06-D3 and 19% in ωB97M-V. None of those adsorbates had Si, so this case counts as unchecked. In 76 adsorptions of molecules on silicon and, less often, its oxide and nitride, mostly weak ones, the mean differences from our values corrected to CCSD(T) were 8% (0.05 eV) for r²SCAN+rVV10, 10% for rev-vdW-DF2, 12% for ωB97M-V, 15% for RPBE-D3 and 17% for HSE06-D3. In 70 random cases, two searches that were at least as thorough as this one differed by over 0.05 eV in five (by up to 1.2 eV, or about 50%), and in a sixth only one of them found a minimum with the molecule whole. So a lower structure is missed in a few per cent or more. In 25 cases, 1.3 to 2 times the area moved the energy by 0.02 eV on average (1%), and 0.19 at most. In 27 cases on nine crystalline faces, a slab half as thick again moved it by 0.01 eV on average (1%) and 0.08 at most, but on rutile TiO₂(110) the thickness moved it by up to 0.3 eV (12%).", "adsorption_energy_eV": {"r²SCAN+rVV10": -2.51, "rev-vdW-DF2": -2.22, "RPBE-D3": -2.33, "HSE06-D3": -2.74, "ωB97M-V": -2.61}, "agreement": "The 5 functionals agree on the sign. They span 0.52 eV, or 21% of r²SCAN+rVV10's value.", "lower_product_from_another_start": {"about": "So in r²SCAN+rVV10 the whole adsorbate is at best metastable. The barrier to this wasn't calculated and may be high, and other products may lie lower.", "binding": "It is split into C4H12NSi (bonded to the surface's Al and O) and C2H6N (bonded to the surface's Al). Within the adsorbate 1 Si–N bond opened. Within the slab 1 Al–O bond opened.", "energy_from_the_same_zero_eV": {"r²SCAN+rVV10": -2.62, "rev-vdW-DF2": -2.4, "RPBE-D3": -2.53, "HSE06-D3": -2.81, "ωB97M-V": -2.74}}, "log10_of_the_desorption_rate_per_s": {"about": "Only an estimate, which takes the binding energy for the barrier. Its prefactor of 1e16 per second is assumed, and could be off by two or three powers of ten. Each 0.1 eV of error in the energy is about another, and r²SCAN+rVV10 mostly binds too strongly, so the true rate is probably higher, and may lie outside the range. A reaction may come first.", "150 °C": {"r²SCAN+rVV10": -14, "range_over_the_functionals": [-17, -10]}, "300 °C": {"r²SCAN+rVV10": -6, "range_over_the_functionals": [-8, -4]}}, "in_r²SCAN+rVV10": {"geometry": {"about": "A bond here is a distance within 0.4 Å of the sum of two covalent radii, or 0.3 Å with H.", "binding": "2 of its N are each bonded to 1 Al of the surface.", "bonds_to_the_surface": {"adsorbate N (which had bonds to 2 C and 1 Si) to surface Al (which had bonds to 3 O)": {"ang": [2.03, 2.05], "bond_index_ICOBI": [0.41, 0.39]}}, "height_of_its_lowest_N_over_the_outermost_Al_and_O_ang": 2.37, "its_most_changed_bonds_free_and_adsorbed_ang": {"Si–N": [[1.724, 1.867], [1.724, 1.86]], "C–N": [[1.445, 1.502], [1.445, 1.497], [1.448, 1.496], [1.448, 1.493]], "Si–C": [[1.871, 1.847], [1.871, 1.879]]}, "largest_move_in_the_slab_but_for_H_ang": {"Al": 0.42}, "shortest_distance_to_its_periodic_images_ang": 5.75}, "parts_of_the_energy_eV": {"straining_the_slab": 1.09, "straining_the_adsorbate": 1.18, "between_its_periodic_images_without_the_slab": 0.0, "joining_the_two_in_those_shapes": -4.78}, "rVV10's_term_within_the_whole_eV": -0.71, "bader_charges_e": {"net_on_the_adsorbate's_atoms": 0.02, "at_its_closest_bonds_before_and_after": {"adsorbate N (which had bonds to 2 C and 1 Si)": [-1.53, -1.55], "surface Al (which had bonds to 3 O)": [2.55, 2.56]}}, "dipole_of_the_free_adsorbate_debye": 0.06, "shift_of_the_vacuum_level_on_adsorption_eV": -1.09, "other_relaxed_structures": [{"binding": "1 of its N is bonded to 1 Al of the surface.", "closest_bonds": ["adsorbate N (which had bonds to 2 C and 1 Si) to surface Al (which had bonds to 3 O), 1.98 Å"], "energy_from_the_same_zero_eV": -2.37}], "structure": {"about": "In Å, from the slab's nearest atom, with z along the outward normal.", "cell_ang": [[12.576, 0.0, 0.0], [-6.288, 10.891, 0.0], [0.0, 0.0, 28.0]], "adsorbate": ["Si -0.99 2.07 2.48", "C -0.63 2.14 4.32", "H -0.95 1.22 4.79", "H 0.42 2.30 4.58", "H -1.20 2.95 4.78", "C -2.80 1.79 2.24", "H -3.20 2.48 1.49", "H -3.31 1.96 3.19", "H -3.03 0.78 1.89", "C 0.75 4.24 2.29", "N -0.62 3.80 1.90", "C -1.62 4.70 2.56", "H 0.87 4.22 3.38", "H 1.49 3.62 1.80", "H 0.91 5.27 1.94", "H -1.57 4.66 3.65", "H -2.63 4.46 2.22", "H -1.40 5.73 2.25", "C 1.44 0.71 2.28", "N -0.01 0.57 1.95", "C -0.53 -0.63 2.68", "H 1.87 1.48 1.64", "H 1.95 -0.22 2.04", "H 1.58 0.94 3.34", "H -0.33 -0.57 3.75", "H -0.02 -1.52 2.28", "H -1.60 -0.76 2.50"], "nearest_atoms_of_the_slab": ["Al 0.00 0.00 0.00", "Al -0.84 4.44 -0.03", "O 2.30 1.96 -0.51", "O -2.89 0.88 -0.55", "O -2.17 3.49 -0.55", "O 0.70 3.98 -0.59", "O 1.53 -0.66 -0.47", "O -4.73 3.11 -0.51", "O -0.26 1.60 -0.55", "O -1.13 6.11 -0.45", "Al -4.48 1.44 -0.78", "O 1.43 6.60 -0.47", "O -1.24 -1.11 -0.47", "O -3.79 5.52 -0.46", "O 3.34 4.69 -0.51", "O 0.65 -3.09 -0.46", "Al 2.67 0.41 -1.34", "Al 3.62 3.02 -0.66", "Al -1.76 1.98 -1.41", "O 4.20 0.00 -0.48", "O -3.83 -1.54 -0.48", "Al 1.81 5.09 -1.37", "Al -3.55 4.06 -1.63", "Al 0.90 2.50 -1.69", "O -5.78 0.37 -0.50", "O 3.22 -2.74 -0.47", "Al -2.63 -0.60 -1.62", "Al 4.51 -1.66 -0.42"]}}, "orbital_levels_from_the_vacuum_eV": {"about": "A thin slab's edges differ from a thick crystal's, and may be those of either face. An empty level within 1.2 eV of the vacuum is left out.", "r²SCAN+rVV10": {"clean_slab_over_the_whole_zone": {"highest_filled": -6.63, "lowest_empty": -1.29}, "free_adsorbate": {"highest_filled": -4.92}, "with_the_adsorbate_on_the_mesh": {"highest_filled": -5.36, "shares_of_those_on_the_adsorbate": [0.01]}}, "HSE06": {"clean_slab_over_the_whole_zone": {"highest_filled": -7.37}, "free_adsorbate": {"highest_filled": -5.62}, "with_the_adsorbate_on_the_mesh": {"highest_filled": -6.13, "shares_of_those_on_the_adsorbate": [0.01]}}}, "runs_below": "They are those on the slab with its adsorbate, and any that ran out of memory. The references' had like inputs, and are left out with their warnings. The first steps were stopped after six on purpose, which the DFT code can call a failure.", "run_times": ["relaxations with a learned potential, and not DFT (167 atoms): 50 s on one shared H100.", "search for poses with the learned potential PET-MAD-S 1.6.0 and D3 (167 atoms): 2,392 s on 16 vCPUs (AMD EPYC).", "r²SCAN+rVV10 first steps from several poses in the DFT code, 4 runs (167 atoms): 201 to 399 s each on 8 vCPUs (AMD EPYC).", "r²SCAN+rVV10 relaxation, 3 runs (167 atoms): 48 to 383 s each on 8 vCPUs (AMD EPYC).", "r²SCAN+rVV10 single point, 3 runs (167 atoms): 110 to 236 s each on 8 vCPUs (AMD EPYC).", "rev-vdW-DF2 and RPBE single points, 2 runs (167 atoms): 49 to 62 s each on 8 vCPUs (AMD EPYC).", "HSE06 single point, 2 runs (167 atoms): 13 to 20 s each on one H200.", "ωB97M-V single point, 2 runs (167 atoms): 23 to 27 s each on one H200."]}